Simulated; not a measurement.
{"formula": "Cs4I3Cl", "space_group": "Cmmm", "property": "relaxed structure and formation energy", "method": {"name": "r²SCAN+rVV10", "program": "dft"}, "notes": ["A learned potential took the relaxation's first steps, and DFT finished it. No distortion of lower symmetry was looked for, except any that an order of spins or orbitals brings, so the crystal may be unstable against one.", "The values with spin–orbit coupling rest on a further run, with no atom moved. All the others leave it out.", "The hull is built from a list of measured and predicted phases of these elements, in the same method. Most of those were relaxed by a learned potential and then loosely by DFT, which in a few left the potential's cell as it was.", "A label such as Cs1 counts that element's sites, in the structure's order.", "The formation energy is relative to bcc Cs, solid I₂ and Cl₂ molecules.", "Our list of phases has no other structure of this formula, so none was compared.", "The gap of a halide in r²SCAN+rVV10 is typically 25 to 35% too narrow, by our tests.", "With spin–orbit coupling a gap in r²SCAN+rVV10 is usually too narrow, so it needn't be nearer the real one than the gap without."], "values": {"formation_energy_eV_per_atom": -1.88, "energy_above_hull_meV_per_atom": 57, "cohesive_energy_eV_per_atom": 2.98, "band_gap_eV": 4.35, "gap_is_direct": true, "least_direct_gap_eV": 4.35, "density_g_per_cm3": 3.74, "volume_Å3_per_atom": 52.66, "magnetic_order": "none", "formation_energy_with_spin_orbit_eV_per_atom": -1.87, "band_gap_with_spin_orbit_eV": 4.09, "least_direct_gap_with_spin_orbit_eV": 4.09, "dimensions_of_bonding": 3, "is_polar": false, "nearest_neighbours_Å": {"Cs–Cl": 3.58, "Cs–I": 3.75}, "neighbours": {"Cs1": "2 Cl at 3.60 Å and 4 I (2 at 3.75 and 2 at 3.90 Å) [CsCl₂I₄ octahedron, angles 86 to 95°]", "Cs2": "1 Cl at 3.58 Å and 5 I (4 at 3.75 and 1 at 3.92 Å) [CsClI₅ octahedron]", "I1": "6 Cs (4 at 3.90 and 2 at 3.92 Å)", "I2": "6 Cs at 3.75 Å", "Cl": "6 Cs (2 at 3.58 and 4 at 3.60 Å)"}, "lowest_mixture_of_other_formulas": [{"formula": "CsI", "space_group": "Pm-3m", "share_of_atoms": 0.75, "formation_energy_eV_per_atom": -1.802, "structure_is_from": "the Materials Project"}, {"formula": "CsCl", "space_group": "Pm-3m", "share_of_atoms": 0.25, "formation_energy_eV_per_atom": -2.341, "structure_is_from": "the Materials Project"}], "energy_above_that_mixture_meV_per_atom": 57}, "structure": {"cell": {"a": 10.609, "b": 14.991, "c": 5.297}, "sites": [["Cs", "4g", 0.2305, 0, 0], ["Cs", "4j", 0, 0.2388, 0.5], ["I", "2c", 0.5, 0, 0.5], ["I", "4e", 0.25, 0.25, 0], ["Cl", "2d", 0, 0, 0.5]], "relaxed_in": "r²SCAN+rVV10", "before_relaxation": {"source": "a calculated one from the Alexandria database", "space_group": "Cmmm", "cell": {"a": 10.952, "b": 15.346, "c": 5.375}, "sites": [["Cs", "4g", 0.2305, 0, 0], ["Cs", "4j", 0, 0.239, 0.5], ["I", "2c", 0.5, 0, 0.5], ["I", "4e", 0.25, 0.25, 0], ["Cl", "2d", 0, 0, 0.5]]}}, "notes_on_the_results": {"notes": ["The relaxed crystal is itself among the listed phases, one from Alexandria.", "No moments survive from a start with parallel spins.", "The band gap is direct, at Γ."], "on_the_method": {"known_error": "On compounds with a large volume per atom in our tests, it missed measured formation enthalpies by 0.06 eV per atom and volumes by 1.7% on average. Its competing phases and elements may have used any of our builds. Put on one zero, their energies agreed within 0.13 meV per atom in nine of ten, but about one magnetic run in fifty ended in another state."}}, "run_times": {"relaxation_and_ground_state": ["The learned potential PET-MAD, first guess at the structure, which DFT may not use (8 atoms): 15 s on 4 vCPUs (AMD EPYC).", "r²SCAN+rVV10 single point, 2 runs (8 atoms): 13 s (16 k-points) and 19 s (24 k-points, spin-polarised) on 4 vCPUs (Intel Xeon).", "r²SCAN+rVV10 relaxation (8 atoms, 24 k-points, 5 steps): 18 s on 4 vCPUs (Intel Xeon).", "r²SCAN+rVV10 relaxation (8 atoms, 96 k-points, 2 steps): 9 s on 16 vCPUs (Intel Xeon).", "r²SCAN+rVV10 single point with band energies (8 atoms, 32 k-points, bands at 48 k-points): 4 s on 16 vCPUs (AMD EPYC).", "r²SCAN+rVV10 single point with band energies (8 atoms, 32 k-points, bands at 4 k-points): 10 s on 4 vCPUs (Intel Xeon).", "r²SCAN+rVV10+SOC single point with band energies, 2 runs (8 atoms, 16 k-points): 11 s (with a search for the band edges over many further k-points) and 12 s (bands at 9 k-points) on 16 vCPUs (Intel Xeon).", "Together these used 15 vCPU-minutes."]}}